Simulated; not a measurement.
{"formula": "MgAl2Se4", "space_group": "R-3m", "property": "Bader charges", "method": {"name": "r²SCAN+rVV10, with Bader's analysis of the density", "program": "our DFT code", "known_error": "In our tests on over 100 crystals, our DFT code's and VASP's mean charges of an element differed by 0.01 e in the median, and by about 0.3 e at most, in perchlorates, where our DFT code's match a calculation with all the electrons."}, "notes": ["Sites are numbered by element in the order of the structure's list, and are given only where an element's atoms differ by 0.05 e or more.", "A Bader charge is not an oxidation state: in a salt it's usually smaller, and in an alloy it also counts how the atoms share the space.", "Our own script averages the atoms' charges, and gives any maximum of the density on a bond between two like atoms of a non-metal or metalloid to those atoms.", "The remaining notes are on the crystal's structure and ground state.", "The gap in r²SCAN+rVV10 is typically 20 to 30% too narrow, by our tests."], "caution": "The crystal's structure or ground state is in some doubt; see the notes after the results.", "values": {"mean_charges_e": {"Mg": 1.68, "Al": 2.21, "Se": -1.52}, "charges_of_unlike_sites_e": {"Se1": -1.49, "Se2": -1.56}, "mean_basin_volumes_Å3": {"Mg": 5.8, "Al": 6.6, "Se": 37.2}}, "structure": {"cell": {"a": 3.875, "c": 38.693}, "sites": [["Mg", "3a", 0, 0, 0], ["Al", "6c", 0, 0, 0.2372], ["Se", "6c", 0, 0, 0.1234], ["Se", "6c", 0, 0, 0.2962]], "relaxed_in": "r²SCAN+rVV10", "starting_structure": "a calculated one from the Materials Project"}, "ground_state": {"method": "r²SCAN+rVV10", "program": "our DFT code", "energy_above_hull_meV_per_atom": 23, "magnetic_order": "none"}, "notes_on_the_results": {"notes": ["The remaining notes are on the crystal's structure and ground state.", "The crystal lies 23 meV per atom above another structure of this formula, one built by analogy with a form of ZnAl₂Se₄, in space group I-4."]}, "run_times": {"this_property": ["Our DFT code, r²SCAN+rVV10 single point with Bader charges (7 atoms, 256 k-points): 17 s on 4 vCPUs (AMD EPYC)."]}}